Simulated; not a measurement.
{"formula": "Ba2Sr3Nb10O30", "space_group": "P1", "property": "Bader charges", "method": {"name": "r²SCAN, with Bader's analysis of the density", "program": "our DFT code", "known_error": "In our tests on over 100 crystals, our DFT code's and VASP's mean charges of an element differed by 0.01 e in the median, and by about 0.3 e at most, in perchlorates, where our DFT code's match a calculation with all the electrons."}, "notes": ["Sites are numbered by element in the order of the structure's list, and are given only where an element's atoms differ by 0.05 e or more.", "A Bader charge is not an oxidation state: in a salt it's usually smaller, and in an alloy it also counts how the atoms share the space.", "Our own script averages the atoms' charges, and gives any maximum of the density on a bond between two like atoms of a non-metal or metalloid to those atoms.", "The remaining notes are on the crystal's structure and ground state.", "The gap in r²SCAN is typically 20 to 30% too narrow, by our tests."], "caution": "The crystal's structure or ground state is in some doubt; see the notes after the results.", "values": {"mean_charges_e": {"Ba": 1.66, "Sr": 1.66, "Nb": 2.89, "O": -1.24}, "charges_of_unlike_sites_e": {"O1": -1.28, "O2": -1.2, "O3": -1.33, "O4": -1.27, "O5": -1.28, "O6": -1.32, "O7": -1.27, "O8": -1.26, "O9": -1.13, "O10": -1.14, "O11": -1.26, "O12": -1.22, "O13": -1.26, "O14": -1.23, "O15": -1.21, "O16": -1.25, "O17": -1.15, "O18": -1.29, "O19": -1.28, "O20": -1.27, "O21": -1.22, "O22": -1.25, "O23": -1.21, "O24": -1.23, "O25": -1.25, "O26": -1.27, "O27": -1.25, "O28": -1.28, "O29": -1.2, "O30": -1.15}, "mean_basin_volumes_Å3": {"Ba": 23.4, "Sr": 16.1, "Nb": 9.1, "O": 14.4}}, "structure": {"cell": {"a": 3.946, "b": 12.626, "c": 12.614, "alpha": 89.54, "beta": 90.14, "gamma": 90.08}, "sites": [["Ba", "1a", -0.013, -0.0042, 0.0012], ["Ba", "1a", -0.012, 0.8129, 0.4741], ["Sr", "1a", -0.0145, 0.1608, 0.6665], ["Sr", "1a", -0.0124, 0.6671, 0.1643], ["Sr", "1a", -0.0128, 0.4484, 0.8025], ["Nb", "1a", 0.4835, 0.8805, 0.2363], ["Nb", "1a", 0.4819, 0.2328, 0.8792], ["Nb", "1a", 0.4925, 0.9448, 0.7377], ["Nb", "1a", 0.492, 0.7389, 0.9485], ["Nb", "1a", 0.5004, 0.0845, 0.4526], ["Nb", "1a", 0.5045, 0.4553, 0.0777], ["Nb", "1a", 0.4988, 0.5832, 0.3701], ["Nb", "1a", 0.4918, 0.3707, 0.5813], ["Nb", "1a", 0.5123, 0.654, 0.6632], ["Nb", "1a", 0.5217, 0.1787, 0.1753], ["O", "1a", 0.4775, 0.5042, 0.6795], ["O", "1a", 0.473, 0.6613, 0.8253], ["O", "1a", 0.4737, 0.3058, 0.7385], ["O", "1a", 0.4731, 0.6121, 0.0371], ["O", "1a", 0.4726, 0.0312, 0.61], ["O", "1a", 0.4737, 0.7369, 0.3124], ["O", "1a", 0.473, 0.8114, 0.1046], ["O", "1a", 0.4751, 0.1015, 0.8106], ["O", "1a", 0.4733, 0.1646, 0.3269], ["O", "1a", 0.4743, 0.3283, 0.159], ["O", "1a", 0.4766, 0.6675, 0.514], ["O", "1a", 0.4765, 0.8195, 0.6617], ["O", "1a", 0.4752, 0.1615, 0.014], ["O", "1a", 0.4744, 0.2298, 0.5367], ["O", "1a", 0.4765, 0.5345, 0.2314], ["O", "1a", 0.4761, 0.0144, 0.1661], ["O", "1a", 0.475, 0.4541, 0.4569], ["O", "1a", 0.473, 0.8868, 0.8873], ["O", "1a", 0.478, 0.396, 0.9396], ["O", "1a", 0.4764, 0.9469, 0.3921], ["O", "1a", 0.9747, 0.0839, 0.4742], ["O", "1a", 0.9758, 0.3697, 0.6058], ["O", "1a", 0.976, 0.4743, 0.081], ["O", "1a", 0.9766, 0.6014, 0.3721], ["O", "1a", 0.9737, 0.7537, 0.9691], ["O", "1a", 0.976, 0.8721, 0.2503], ["O", "1a", 0.9747, 0.9648, 0.7509], ["O", "1a", 0.9766, 0.2498, 0.8746], ["O", "1a", 0.9813, 0.6614, 0.6694], ["O", "1a", 0.9796, 0.1649, 0.164]], "relaxed_in": "r²SCAN", "starting_structure": "a calculated one from the Materials Project"}, "ground_state": {"method": "r²SCAN", "program": "our DFT code", "energy_above_hull_meV_per_atom": 32, "magnetic_order": "none"}, "notes_on_the_results": {"notes": ["The remaining notes are on the crystal's structure and ground state.", "The crystal's relaxation moved far from the starting structure."]}, "run_times": {"this_property": ["Our DFT code, r²SCAN single point with Bader charges (45 atoms, 80 k-points): 68 s on 16 vCPUs (AMD EPYC)."]}}